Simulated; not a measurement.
{"formula": "BaSrBiInO6", "space_group": "P4_2/nnm", "property": "Bader charges", "method": {"name": "r²SCAN, with Bader's analysis of the density", "program": "our DFT code", "known_error": "In our tests on over 100 crystals, our DFT code's and VASP's mean charges of an element differed by 0.01 e in the median, and by about 0.3 e at most, in perchlorates, where our DFT code's match a calculation with all the electrons."}, "notes": ["A Bader charge is not an oxidation state: in a salt it's usually smaller, and in an alloy it also counts how the atoms share the space.", "Our own script averages the atoms' charges, and gives any maximum of the density on a bond between two like atoms of a non-metal or metalloid to those atoms.", "The values leave out spin–orbit coupling.", "The remaining notes are on the crystal's structure and ground state.", "The gap of an oxide of Zn, Cd, In or tetravalent Sn in r²SCAN is often half the real one."], "caution": "The crystal's structure or ground state is in some doubt; see the notes after the results.", "structure": {"origin_choice": 2, "cell": {"a": 8.419, "c": 8.307}, "sites": [["Ba", "4c", 0.25, 0.25, 0.25], ["Sr", "2a", 0.25, 0.75, 0.25], ["Sr", "2b", 0.75, 0.25, 0.25], ["Bi", "4e", 0, 0, 0.5], ["In", "4f", 0, 0, 0], ["O", "8m", 0.0377, 0.9623, 0.253], ["O", "16n", 0.0028, 0.7466, 0.9616]], "relaxed_in": "r²SCAN", "starting_structure": "a calculated one from the Materials Project"}, "values": {"mean_charges_e": {"Ba": 1.59, "Sr": 1.65, "Bi": 2.59, "In": 1.99, "O": -1.3}, "mean_basin_volumes_Å3": {"Ba": 22.4, "Sr": 17.0, "Bi": 12.1, "In": 11.2, "O": 14.1}}, "ground_state": {"method": "r²SCAN", "program": "our DFT code", "energy_above_hull_meV_per_atom": 13, "magnetic_order": "none"}, "notes_on_the_results": {"notes": ["The remaining notes are on the crystal's structure and ground state.", "The crystal's relaxation began in space group Pnnn with 40 atoms in the primitive cell, and ended within 0.03 Å of the higher symmetry of space group P4_2/nnm.", "Learned potentials relaxed some other structures of this formula and put them higher, and DFT didn't calculate them, so one may still be lower."]}, "run_times": {"this_property": ["Our DFT code, r²SCAN single point with Bader charges (40 atoms, 96 k-points): 31 s on 16 vCPUs (AMD EPYC)."]}}